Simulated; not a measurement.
{"formula": "KTl2InF6", "space_group": "I4/m", "property": "phonon spectrum", "method": {"name": "harmonic phonons by finite displacements in r²SCAN", "program": "Our DFT code for the forces and phonopy 4.13 for the interpolation, with our own scripts for the force constants and sums", "known_error": "In our tests of r²SCAN, 11 of 136 crystals with a measured structure had an imaginary mode, and in 7 crystals whose lowest mode was at 20i to 73i cm⁻¹, VASP's lay within 9 cm⁻¹ of it."}, "notes": ["The force constants are from frozen waves at 4 distinct wavevectors, on a superlattice that is at least 12 Å across.", "The LO–TO splitting is from Born charges and ε∞ found by perturbation theory in our DFT code with r²SCAN.", "The zone's boundary is listed only where a wave doubles the cell.", "The dispersion's lines are in the reciprocal axes of the conventional cell, and run from Γ up to the wave that doubles the primitive cell. A point with * is interpolated, which is least sure for the lowest branches, and can make a real mode imaginary. At ζ = 0 the longitudinal modes have their shift for that direction. A mode with * that lies below the lowest calculated one may be the interpolation's own error.", "A negative frequency is an imaginary one.", "Wavevectors q are in the reciprocal axes of the conventional cell.", "The vibrations are calculated without spin–orbit coupling, which can shift them with such heavy atoms.", "The remaining notes are on the crystal's structure and ground state.", "Without spin–orbit coupling, the gap in r²SCAN of a halide of Tl or Pb is typically about 10% too narrow.", "With spin–orbit coupling a gap in r²SCAN is usually too narrow, so it needn't be nearer the real one than the gap without."], "caution": "Some of these results are doubtful; see the notes after them.", "structure": {"cell": {"a": 6.312, "c": 9.26}, "sites": [["K", "2a", 0, 0, 0], ["Tl", "4d", 0, 0.5, 0.25], ["In", "2b", 0, 0, 0.5], ["F", "4e", 0, 0, 0.2751], ["F", "8h", 0.2059, 0.3508, 0]], "relaxed_in": "r²SCAN", "starting_structure": "a calculated one, made by putting other elements into a structure from the Materials Project or the Crystallography Open Database and relaxing it with the learned potential PET-OMat"}, "values": {"has_imaginary_modes": true, "most_imaginary_frequency_cm-1": -42, "most_imaginary_at": "q = (1/2, 1/2, 0)", "highest_frequency_cm-1": 492, "optical_frequencies_at_gamma_cm-1": [-41, -41, 32, 32, 44, 48, 56, 56, 104, 104, 129, 146, 154, 154, 157, 160, 160, 195, 198, 200, 200, 368, 378, 439, 439, 449, 492], "frequencies_at_zone_boundary_cm-1": {"q = (1/2, 1/2, 0)": [-42, 25, 29, 32, 39, 39, 44, 46, 49, 55, 71, 101, 110, 119, 119, 158, 159, 163, 167, 194, 200, 209, 232, 255, 372, 396, 439, 448, 452, 490], "q = (1/2, 0, 1/2)": [-38, -22, 22, 32, 33, 36, 37, 51, 57, 65, 89, 94, 125, 130, 131, 146, 163, 163, 169, 182, 188, 191, 234, 236, 373, 379, 439, 444, 472, 492], "q = (0, 0, 1)": [-30, -30, -29, -29, 31, 37, 37, 54, 54, 64, 85, 98, 98, 102, 111, 163, 163, 167, 167, 168, 201, 201, 230, 272, 378, 404, 438, 438, 454, 489]}, "dispersion_cm-1": {"(ζ, 0, 0)": {"ζ = 0": [-41, -41, 0, 0, 0, 32, 44, 48, 56, 56, 74, 104, 115, 129, 146, 154, 157, 160, 160, 178, 195, 198, 200, 240, 368, 378, 439, 449, 472, 492], "ζ = 1/2*": [-34, -10, 17, 28, 29, 34, 35, 51, 58, 61, 73, 94, 120, 129, 134, 147, 154, 163, 170, 188, 190, 199, 232, 237, 372, 383, 439, 450, 461, 492], "ζ = 1": [-30, -30, -29, -29, 31, 37, 37, 54, 54, 64, 85, 98, 98, 102, 111, 163, 163, 167, 167, 168, 201, 201, 230, 272, 378, 404, 438, 438, 454, 489]}, "(ζ, ζ, 0)": {"ζ = 0": [-41, -41, 0, 0, 0, 32, 44, 48, 56, 56, 74, 104, 115, 129, 146, 154, 157, 160, 160, 178, 195, 198, 200, 240, 368, 378, 439, 449, 472, 492], "ζ = 1/4*": [-39, -19, 16, 24, 36, 38, 39, 46, 48, 58, 85, 101, 111, 126, 128, 151, 160, 161, 165, 192, 199, 201, 207, 246, 372, 382, 440, 449, 463, 492], "ζ = 1/2": [-42, 25, 29, 32, 39, 39, 44, 46, 49, 55, 71, 101, 110, 119, 119, 158, 159, 163, 167, 194, 200, 209, 232, 255, 372, 396, 439, 448, 452, 490]}, "(0, 0, ζ)": {"ζ = 0": [-41, -41, 0, 0, 0, 32, 32, 48, 56, 56, 90, 104, 104, 129, 154, 154, 157, 160, 160, 191, 195, 200, 200, 251, 368, 378, 439, 439, 483, 492], "ζ = 1/3*": [-42, -42, 19, 19, 29, 29, 38, 44, 55, 55, 103, 103, 105, 122, 138, 155, 155, 163, 163, 175, 201, 201, 210, 256, 370, 383, 439, 439, 478, 491], "ζ = 1/2*": [-42, -42, 19, 19, 31, 31, 40, 49, 54, 54, 101, 101, 114, 117, 124, 157, 157, 163, 165, 165, 201, 201, 218, 260, 373, 389, 438, 438, 472, 490], "ζ = 1": [-30, -30, -29, -29, 31, 37, 37, 54, 54, 64, 85, 98, 98, 102, 111, 163, 163, 167, 167, 168, 201, 201, 230, 272, 378, 404, 438, 438, 454, 489]}}, "density_of_states": {"bin_width_cm-1": 25, "percent_of_modes": [4, 16, 8, 5, 7, 4, 13, 9, 2, 5, 1, 0, 0, 0, 3, 4, 0, 7, 3, 3], "percent_imaginary": 6.1}, "mean_frequency_cm-1": null, "zero_point_energy_meV_per_atom": null, "vibrational_entropy_J_per_K_mol_atoms": null, "isochoric_heat_capacity_J_per_K_mol_atoms": null}, "ground_state": {"method": "r²SCAN", "program": "our DFT code", "energy_above_hull_meV_per_atom": 0, "magnetic_order": "none"}, "notes_on_the_results": {"notes": ["There are imaginary modes at 4 of the 4 wavevectors that were calculated. The lowest calculated mode is 42i cm⁻¹ at q = (1/2, 1/2, 0). It has 100% of its kinetic energy on F. F moves furthest. So the crystal would distort at 0 K, unless zero-point motion prevents it. Heat can make such a structure stable, which harmonic phonons can't show.", "The optical frequencies at Γ are without the shift of the longitudinal modes, which takes none above the highest.", "The sums over the modes don't count as values, since they need every mode to be real. With every imaginary mode, which is 6.1% of all, taken as a real one of the same size, the sums over the zone give a mean frequency of 174 cm⁻¹, a zero-point energy of 32.3 meV per atom, and at 298 K an entropy of 40.8 and a heat capacity of 22.8 J/(K·mol of atoms). The lowest gap in the spectrum runs from 272 to 368 cm⁻¹."]}, "run_times": {"this_property": ["Our DFT code, r²SCAN single point, 45 runs: from 9 s (10 atoms, 4×4×4 k-mesh) to 47 s (20 atoms, 32 k-points) on 4 vCPUs (Intel Xeon), summing to 21 min.", "Our DFT code, r²SCAN DFPT permittivity and Born charges with their ground state (10 atoms, 4×4×4 k-mesh, further k-points of its own for the field's response): 10 s on 16 vCPUs (Intel Xeon).", "phonopy, phonon spectrum and thermal properties from given force constants (10 atoms): 5 s on 4 vCPUs (AMD EPYC).", "phonopy, phonon density of states from given force constants (10 atoms): 3 s on 4 vCPUs (AMD EPYC).", "phonopy, phonon dispersion from given force constants (10 atoms): 2 s on 4 vCPUs (AMD EPYC).", "Together these used 89 vCPU-minutes."]}}